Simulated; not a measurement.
{"formula": "Cd3In2Te6", "space_group": "C2", "property": "orbital make-up of the electronic states", "method": {"name": "r²SCAN+rVV10, with Löwdin's projections of the states", "program": "our DFT code", "known_error": "In our tests on 61 crystals, our DFT code and VASP agreed within 0.05 eV on a centre and 1 point on a share nine times in ten, but another choice of orbitals often changes a share by 10 to 60% of itself, and typically moves a centre by 0.1 eV, or by 0.3 for an early metal's d and 0.7 for a metal's p."}, "notes": ["Our DFT code projects the states on free atoms' orbitals, made orthogonal by Löwdin's method, and our own script averages over energy, so counts and shares are approximate.", "A shell's centre is the mean energy of the middle 80% of its filled states, over all its element's atoms, and its marks are the means around their 10% and 90% points. Its count includes its share of the bonds, so a formally empty shell has one too.", "In our tests against measurement (in arXiv:1505.05245 and arXiv:2007.11150), r²SCAN put the d states of Zn and Cd 1.6 to 3.2 eV too high.", "Energies are from the valence-band top, and states are counted down to −17 eV. A shell may have gaps between its marks, so its centre is a mean and needn't be a level. Weight in a distant band can pull a mark far out, and the centre too.", "The shares of the highest filled and the lowest empty state are means over any states that are degenerate with them. Those within 0.3 eV can differ, since a flatter band nearby can outweigh that state.", "The rest of the states lies in shells that aren't named, such as most elements' outer s, or in no orbital, as between the atoms. Most metals' empty p shells aren't projected on, so their neighbours' counts and shares take in part of that weight.", "These states are calculated without spin–orbit coupling, which would split In 5p and Te 5p.", "The remaining notes are on the crystal's structure and ground state.", "Without spin–orbit coupling, a narrow gap in r²SCAN+rVV10 of a compound of Sb, Te, Hg or Tl can be too wide as well as too narrow.", "With spin–orbit coupling a gap in r²SCAN+rVV10 is usually too narrow, so it needn't be nearer the real one than the gap without."], "values": {"filled_shells": {"Cd 4d": {"electrons_per_atom": 10.0, "centre_eV": -8.38, "lower_mark_eV": -8.6, "upper_mark_eV": -8.1}, "In 5s": {"electrons_per_atom": 1.1, "centre_eV": -5.96, "lower_mark_eV": -11.2, "upper_mark_eV": -4.0}, "In 5p": {"electrons_per_atom": 1.8, "centre_eV": null, "lower_mark_eV": null, "upper_mark_eV": -1.4}, "Te 5s": {"electrons_per_atom": 1.8, "centre_eV": -10.77, "lower_mark_eV": -11.4, "upper_mark_eV": -7.0}, "Te 5p": {"electrons_per_atom": 4.7, "centre_eV": -2.08, "lower_mark_eV": -4.6, "upper_mark_eV": -0.6}}, "shares_within_0.3_eV_of_the_valence_band_top_percent": {"Te 5p": 92, "Cd 4d": 2, "In 5p": 1, "Te 5s": 1, "the rest": 3}, "shares_within_0.3_eV_of_the_conduction_band_bottom_percent": {"Te 5p": 35, "In 5s": 31, "Te 5s": 14, "In 5p": 2, "the rest": 18}, "shares_of_the_highest_filled_state_percent": {"Te 5p": 94, "Cd 4d": 2, "Te 5s": 1, "the rest": 3}, "shares_of_the_lowest_empty_state_percent": {"In 5s": 32, "Te 5p": 27, "Te 5s": 18, "In 5p": 1, "the rest": 23}}, "structure": {"cell": {"a": 14.279, "b": 6.322, "c": 9.001, "beta": 108.9}, "sites": [["Cd", "2a", 0, 0, 0], ["Cd", "4c", 0.1595, 0.4584, 0.818], ["In", "4c", 0.1652, 0.4519, 0.34], ["Te", "4c", 0.0028, 0.1846, 0.2816], ["Te", "4c", 0.1515, 0.7415, 0.571], ["Te", "4c", 0.1654, 0.71, 0.0828]], "relaxed_in": "r²SCAN+rVV10", "starting_structure": "a calculated one from the Alexandria database"}, "ground_state": {"method": "r²SCAN+rVV10", "program": "our DFT code", "energy_above_hull_meV_per_atom": 8, "magnetic_order": "none"}, "notes_on_the_results": {"notes": ["Part of In 5p lies far down, among the s bands, which pull its lower mark down to −10.9 eV, and can pull its centre too, which comes out at −4.42 eV, so neither is given as a value."]}, "run_times": {"this_property": ["Our DFT code, r²SCAN+rVV10 single point with density of states (11 atoms, 75 k-points, 700-point k-mesh for the density of states): 58 s on 16 vCPUs (AMD EPYC)."]}}